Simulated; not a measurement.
{"formula": "LaIn2Sn", "space_group": "P4/mmm", "property": "optical response and colour of a metal", "method": {"name": "r²SCAN", "program": "dft", "known_error": "In our tests on 21 metals, its reflectance near 633 nm missed the measured one by 4 percentage points in the median, but by 19 to 28 in copper, TiN and AuAl₂, and in an earlier test by 38 in VN."}, "notes": ["The spectrum is that of independent particles, without local fields or spin–orbit coupling. The free electrons' damping isn't calculated, but taken as 0.1 eV. The transitions between bands are smeared by 0.1 eV, and their lifetimes, which would smooth peaks and dips, are left out.", "A reflectance is a flat surface's at normal incidence, and the colour is that of its mirror reflection in daylight. They and ε are means over polarisations. The film is free-standing and has that mean ε, and the sunlight is AM1.5G. The sphere is far smaller than the wavelength, and a value for a range is a mean over photon energy.", "r²SCAN misplaces the f levels of La, so the transitions from or to them are unreliable.", "The lowest plasmon is taken as the first energy at which ε₁ rises through zero with an ε₂ under 2, or under 5 if that zero is sharp. The strongest peak of energy loss can lie far higher. Over 8 eV ε₁ often grazes zero, so the plasmon can be many eV wide, and another zero could have counted. Its energy hasn't been tested against measurement."], "values": {"unscreened_plasma_energy_of_free_electrons_eV": 6.39, "least_unscreened_plasma_energy_over_polarisations_eV": 6.26, "polarisation_of_plasmon_and_onset": "none, as they are those of the mean ε", "lowest_plasmon_eV": 12.38, "interband_onset_eV": null, "reflectance_percent": {"450 nm": 62, "550 nm": 72, "633 nm": 73, "650 nm": 73}, "permittivity_at_633_nm": {"ε1": -17, "ε2": 21}, "interband_ε2": {"0.5 eV": 81, "0.75 eV": 54, "1 eV": 33, "1.25 eV": 29, "1.5 eV": 27, "2 eV": 19, "3 eV": 10, "5 eV": 7.7}, "plasmonic_quality_−ε1/ε2_at_633_nm": 0.84, "colour_CIELAB": {"L*": 88, "a*": -1, "b*": 6, "C*": 6}, "sunlight_absorbed_by_an_opaque_piece_percent": 27, "daylight_through_a_10_nm_film_percent": 23, "width_of_hyperbolic_range_eV": 0.0, "absorption_of_a_small_sphere_in_water_um2_per_um3": {"400 to 700 nm": 16, "700 to 1350 nm": 3.6}, "mean_interband_ε2_from_800_to_2500_nm": 42}, "structure": {"cell": {"a": 4.717, "c": 4.908}, "sites": [["La", "1a", 0, 0, 0], ["In", "2e", 0, 0.5, 0.5], ["Sn", "1c", 0.5, 0.5, 0]], "relaxed_in": "r²SCAN", "starting_structure": "a calculated one from the Alexandria database"}, "ground_state": {"method": "r²SCAN", "program": "dft", "energy_above_hull_meV_per_atom": 0, "magnetic_order": "none"}, "notes_on_the_results": {"notes": ["The free electrons' plasma energy is 6.39 eV (6.3 across c and 6.6 along c). With the transitions between bands, the lowest plasmon lies at 12.38 eV, where the mean ε₁ rises through zero and ε₂, with the free electrons' part, is 0.22.", "The mean ε₂ of the transitions between bands is already over 1 at 0.3 eV, the lowest energy that is looked at, so no onset is given. A clear window, in which it stays under 1 just above the plasmon, is looked for only where the plasmon lies under 5 eV.", "The absorption of a small sphere of it in water has no strong, clear peak between 0.5 and 5 eV, but rises to 69 μm² per μm³ by 5 eV. The sphere's plasmon needs ε₁ near −3.5 and a small ε₂."]}, "run_times": {"this_property": ["r²SCAN single point with independent-particle optics (4 atoms, 588 k-points, 43 empty bands): 9.5 min on 4 vCPUs (AMD EPYC)."]}}